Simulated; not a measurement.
{"formula": "CsFeF3", "space_group": "Cmmm", "property": "orbital make-up of the electronic states", "method": {"name": "r²SCAN+U (U = 2.5 eV on Fe), with Löwdin's projections of the states", "program": "our DFT code", "known_error": "In our tests on eleven compounds of Cr to Ni, VASP's U, which acts on other orbitals than our DFT code's, gave the d states 1 to 9 points more of the valence edge, in one made the lowest empty state another band's, and moved the d states' centre up by up to 0.4 eV and the anion's p down by up to 0.6 in the five where those were compared, while another choice of orbitals often changes a share by 10 to 60% of itself."}, "notes": ["Our DFT code projects the states on free atoms' orbitals, made orthogonal by Löwdin's method, and our own script averages over energy, so counts and shares are approximate.", "A shell's centre is the mean energy of the middle 80% of its filled states, over all its element's atoms, and its marks are the means around their 10% and 90% points. Its count includes its share of the bonds, so a formally empty shell has one too.", "What a shell has below the lowest energy that is counted, as in the 2s bands of N, O and F, is left out, so its count can be short.", "Energies are from the valence-band top, and states are counted down to −12 eV, or −17 for Cs 5p. A shell may have gaps between its marks, so its centre is a mean and needn't be a level. Weight in a distant band can pull a mark far out, and the centre too.", "The U lowers the filled states of the shell that it acts on and raises the empty ones, so these figures depend on its size.", "The shares of the highest filled and the lowest empty state are means over any states that are degenerate with them. Those within 0.3 eV can differ, since a flatter band nearby can outweigh that state.", "The rest of the states lies in shells that aren't named, such as most elements' outer s, or in no orbital, as between the atoms. Most metals' empty p shells aren't projected on, so their neighbours' counts and shares take in part of that weight.", "The empty d shell of Cs isn't projected on, so the other atoms' shares take in part of that weight.", "These states are calculated without spin–orbit coupling, which would split Cs 5p.", "The remaining notes are on the crystal's structure and ground state.", "In our tests on five chlorides and bromides, the gap in r²SCAN with a U was up to 1.5 eV too narrow. We have tested no fluoride, whose gap may be several eV too narrow.", "r²SCAN+U can choose the wrong magnetic order, or give one to a crystal that really has none.", "With a U, an order of the d orbitals can distort a crystal far more than it really does."], "caution": "The crystal's structure or ground state is in some doubt; see the notes after the results.", "values": {"filled_shells": {"Cs 5p": {"electrons_per_atom": 5.9, "centre_eV": -6.88, "lower_mark_eV": -7.6, "upper_mark_eV": -4.2}, "Fe 3d": {"electrons_per_atom": 6.1, "centre_eV": -3.37, "lower_mark_eV": -6.1, "upper_mark_eV": -0.4}, "F 2p": {"electrons_per_atom": 5.8, "centre_eV": -4.3, "lower_mark_eV": -6.4, "upper_mark_eV": -3.0}}, "shares_within_0.3_eV_of_the_valence_band_top_percent": {"Fe 3d": 91, "F 2p": 8}, "shares_within_0.3_eV_of_the_conduction_band_bottom_percent": {"Fe 3d": 96, "F 2p": 3, "the rest": 1}, "shares_of_the_highest_filled_state_percent": {"Fe 3d": 91, "F 2p": 9}, "shares_of_the_lowest_empty_state_percent": {"Fe 3d": 94, "F 2p": 3, "the rest": 3}}, "structure": {"cell": {"a": 5.919, "b": 6.068, "c": 4.337}, "sites": [["Cs", "2a", 0, 0, 0], ["Fe", "2c", 0.5, 0, 0.5], ["F", "2b", 0.5, 0, 0], ["F", "4f", 0.25, 0.25, 0.5]], "relaxed_in": "r²SCAN+U (U = 2.5 eV on Fe)", "starting_structure": "a calculated one from the Materials Project"}, "ground_state": {"method": "r²SCAN+U", "program": "our DFT code", "energy_above_hull_meV_per_atom": 20, "magnetic_order": "antiferromagnetic"}, "notes_on_the_results": {"notes": ["The highest energy at which Cs 5p holds most of the states is −6.74 eV, with no empty range between that and the next filled states.", "The remaining notes are on the crystal's structure and ground state.", "The crystal's relaxation began in space group Pm-3m with 5 atoms in the primitive cell, and didn't keep that symmetry.", "The crystal lies 20 meV per atom above another structure of this formula, one from the Materials Project in space group Cmcm.", "The electrons with a U may settle in several states, and this is the lowest that a search found in this cell."]}, "run_times": {"this_property": ["Our DFT code, r²SCAN+U single point with density of states (10 atoms, 6×6×6 k-mesh, 13×13×13 k-mesh for the density of states, spin-polarised): 48 s on 16 vCPUs (Intel Xeon)."]}}